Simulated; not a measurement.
{"material": "amorphous GaLaO₃ on 4H-SiC", "family": "amorphous insulators on GaN and silicon carbide", "design": {"channel": "4H-SiC", "host": "La", "guest": "Ga", "share": 0.5, "nitrogen": 0}, "what": "one cell of amorphous GaLaO₃", "formula": "Ga21La21O63", "method": "Quenched from the melt with the learned potential PET-MAD, which also gave the vibrations, and relaxed with its cell in r²SCAN (our DFT code). The gap with vibrations is from one snapshot, so its difference from the gap at rest is noisy. A gap is at Γ. It passes over one filled level for every 20 anions, and up to as many empty ones that are spread over fewer than ten atoms. The optical permittivity is from r²SCAN in VASP.", "check_against_measurements": {"summary": "Barriers for holes were compared with 18 photoemission values from three groups, mostly of simple oxides on GaN. A change of insulator within one group's values was 0.63 eV off, against 1.03 eV for predicting no change, but among the metal oxides alone it was hardly better than predicting no change. Barriers for electrons failed the same check (1.6 eV off, no better than no change), and oxynitrides, the interface's own dipole and the other properties are unchecked.", "properties": {"barrier for holes": {"bar": "missed, with an error in a change of 0.63 eV, where 0.5 was allowed and predicting no change gives 1.03", "least_change_taken_as_resolved": "0.65 eV"}}, "failed": {"barrier for electrons": "an error in a change of 1.63 eV, against a bar of 0.50 and 1.60 for predicting no change"}}, "known_limit": "Against 12 measured cases on GaN and SiC, ten of this method's conduction edges were within about 0.8 eV, as often high as low. MgO's was about 3 eV too low, and that of an oxide of Al and Ti 1.5 eV too high. So a change in the barrier for electrons between insulators was no better than predicting none.", "caveats": ["By our own rule, a cell is partly crystallised if its cations' strongest Bragg peak is over half a perfect crystal's. Glassy ones have 0.15 to 0.4 of it, and some lie between.", "The hybrid's gaps of these glasses can miss those of real films by about 2 eV either way. Silica's is 9.9 eV against a measured 8.9 (Afanas'ev and Stesmans, 2000), and MgO's barriers on GaN are 2.3 eV for holes and 0.1 for electrons, against a measured 1.2 and 2.8 (Supardan and colleagues, 2019)."], "quench_ps": 14.4, "partly_crystallised": false, "density_g_cm3": 5.673, "optical_permittivity_zz": 3.825, "gap_ev": {"r2scan": 3.46, "hse06": 4.476, "dielectric_dependent_pbe0": 5.314, "dielectric_dependent_pbe0_with_vibrations": 5.047}, "cations": {"Ga": {"anions_around": 4.19, "median_bond_angstrom": 1.868}, "La": {"anions_around": 6.952, "median_bond_angstrom": 2.488}}, "largest_force_left_ev_angstrom": 0.051, "structure_from_learned_potential": {"lattice_angstrom": [[11.636, 0.0, 0.0], [0.0, 11.636, 0.0], [0.0, 0.0, 11.636]], "sites_fractional": [["Ga", 0.0012, 0.1493, 0.1802], ["O", 0.1355, 0.6615, 0.2017], ["Ga", 0.5292, 0.7183, 0.2078], ["La", 0.8333, 0.103, 0.8156], ["Ga", 0.5443, 0.4882, 0.7523], ["La", 0.0795, 0.6854, 0.4026], ["O", 0.6448, 0.7022, 0.3168], ["La", 0.2588, 0.8188, 0.1629], ["La", 0.7244, 0.1491, 0.1199], ["O", 0.4079, 0.5688, 0.7612], ["La", 0.4505, 0.6695, 0.9388], ["O", 0.9935, 0.1697, 0.4704], ["O", 0.8182, 0.028, 0.9923], ["O", 0.338, 0.3709, 0.0616], ["O", 0.4635, 0.8548, 0.2656], ["O", 0.198, 0.5211, 0.3971], ["O", 0.8532, 0.7798, 0.1585], ["Ga", 0.9308, 0.3817, 0.6825], ["O", 0.5707, 0.1073, 0.2648], ["O", 0.3766, 0.0346, 0.693], ["La", 0.7389, 0.8442, 0.9813], ["Ga", 0.5861, 0.2287, 0.8588], ["O", 0.7247, 0.2475, 0.9274], ["Ga", 0.9844, 0.9108, 0.6818], ["Ga", 0.9519, 0.8972, 0.1985], ["O", 0.9829, 0.9398, 0.8381], ["La", 0.8148, 0.6587, 0.7322], ["O", 0.5815, 0.9794, 0.0567], ["O", 0.8701, 0.6522, 0.3793], ["O", 0.5128, 0.3722, 0.8554], ["O", 0.5049, 0.4481, 0.321], ["O", 0.4699, 0.8311, 0.8164], ["La", 0.1274, 0.3197, 0.4327], ["O", 0.2112, 0.0151, 0.8761], ["Ga", 0.4967, 0.9912, 0.1885], ["O", 0.0633, 0.8886, 0.0806], ["La", 0.169, 0.1503, 0.7262], ["La", 0.2742, 0.2005, 0.1624], ["Ga", 0.8569, 0.4997, 0.4367], ["O", 0.2507, 0.3119, 0.8305], ["O", 0.4567, 0.1788, 0.9389], ["O", 0.9437, 0.7779, 0.6092], ["Ga", 0.3112, 0.589, 0.4866], ["Ga", 0.3946, 0.8442, 0.4191], ["O", 0.9516, 0.492, 0.0643], ["Ga", 0.651, 0.4268, 0.256], ["O", 0.1407, 0.5382, 0.8941], ["O", 0.6202, 0.1599, 0.7199], ["Ga", 0.8562, 0.1507, 0.5334], ["O", 0.3472, 0.0137, 0.1324], ["O", 0.8935, 0.041, 0.2219], ["O", 0.3855, 0.4567, 0.5375], ["O", 0.7474, 0.5325, 0.1772], ["La", 0.0341, 0.667, 0.007], ["La", 0.5798, 0.5876, 0.4842], ["O", 0.6882, 0.7262, 0.581], ["O", 0.3128, 0.3072, 0.3293], ["O", 0.6502, 0.9583, 0.4769], ["La", 0.5876, 0.9045, 0.6666], ["La", 0.8057, 0.8432, 0.4646], ["La", 0.0602, 0.3494, 0.9481], ["O", 0.7369, 0.8648, 0.7847], ["O", 0.1287, 0.3665, 0.1708], ["O", 0.9039, 0.4353, 0.8287], ["La", 0.124, 0.0104, 0.4309], ["Ga", 0.3776, 0.3182, 0.9228], ["O", 0.8709, 0.0085, 0.6096], ["O", 0.0853, 0.3593, 0.6395], ["O", 0.0059, 0.2008, 0.822], ["O", 0.6137, 0.4211, 0.6267], ["O", 0.2169, 0.6613, 0.5922], ["Ga", 0.7829, 0.6669, 0.2428], ["O", 0.8901, 0.5087, 0.5892], ["Ga", 0.5821, 0.0885, 0.4199], ["Ga", 0.4304, 0.3492, 0.4245], ["O", 0.4941, 0.2211, 0.5047], ["Ga", 0.077, 0.9977, 0.9582], ["O", 0.7143, 0.4485, 0.4027], ["Ga", 0.381, 0.1076, 0.5536], ["O", 0.1301, 0.953, 0.6304], ["O", 0.0879, 0.1344, 0.0459], ["O", 0.4216, 0.0132, 0.4328], ["La", 0.2221, 0.4936, 0.7239], ["O", 0.6012, 0.7211, 0.0671], ["O", 0.9715, 0.4364, 0.35], ["La", 0.2855, 0.8307, 0.7015], ["O", 0.3953, 0.655, 0.1464], ["O", 0.9049, 0.2718, 0.1516], ["O", 0.654, 0.3361, 0.1324], ["O", 0.4266, 0.814, 0.5728], ["La", 0.7573, 0.4612, 0.982], ["O", 0.7099, 0.1842, 0.4748], ["O", 0.6481, 0.5734, 0.836], ["Ga", 0.6549, 0.2691, 0.6035], ["O", 0.8601, 0.6789, 0.924], ["O", 0.2366, 0.8427, 0.3811], ["Ga", 0.9763, 0.4084, 0.1957], ["O", 0.2948, 0.794, 0.9687], ["O", 0.9944, 0.8671, 0.3501], ["O", 0.4108, 0.6709, 0.3965], ["La", 0.2882, 0.499, 0.2122], ["O", 0.825, 0.2649, 0.6458], ["O", 0.1244, 0.1462, 0.2823], ["La", 0.4016, 0.985, 0.9264], ["O", 0.2372, 0.1677, 0.5305]]}, "structure_after_r2scan": {"lattice_angstrom": [[11.736, 0.009, -0.12], [0.009, 11.628, -0.009], [-0.12, -0.009, 11.561]], "sites_fractional": [["Ga", 0.0014, 0.151, 0.1772], ["O", 0.1395, 0.6626, 0.2003], ["Ga", 0.5298, 0.7223, 0.2106], ["La", 0.8281, 0.1008, 0.8154], ["Ga", 0.5468, 0.488, 0.7578], ["La", 0.0776, 0.6803, 0.3928], ["O", 0.6462, 0.706, 0.3207], ["La", 0.2611, 0.8203, 0.1616], ["La", 0.7252, 0.1414, 0.1255], ["O", 0.4104, 0.5659, 0.7658], ["La", 0.4557, 0.671, 0.9414], ["O", 0.9846, 0.1839, 0.4594], ["O", 0.824, 0.0211, 0.9991], ["O", 0.3403, 0.3694, 0.0649], ["O", 0.4615, 0.8573, 0.2676], ["O", 0.1994, 0.5198, 0.3968], ["O", 0.8511, 0.7756, 0.1522], ["Ga", 0.9408, 0.3609, 0.6912], ["O", 0.5695, 0.1068, 0.2674], ["O", 0.3803, 0.0307, 0.6971], ["La", 0.7338, 0.847, 0.9701], ["Ga", 0.583, 0.225, 0.8572], ["O", 0.7207, 0.2385, 0.9315], ["Ga", 0.9881, 0.9069, 0.6819], ["Ga", 0.9461, 0.8959, 0.1942], ["O", 0.9898, 0.9635, 0.8303], ["La", 0.8227, 0.6261, 0.7276], ["O", 0.5832, 0.9836, 0.0585], ["O", 0.8689, 0.6463, 0.3764], ["O", 0.5158, 0.3717, 0.861], ["O", 0.503, 0.4461, 0.323], ["O", 0.4847, 0.8297, 0.8222], ["La", 0.1285, 0.3196, 0.4327], ["O", 0.2134, 0.0187, 0.8837], ["Ga", 0.4968, 0.9922, 0.1883], ["O", 0.0627, 0.8884, 0.0815], ["La", 0.1657, 0.146, 0.7301], ["La", 0.273, 0.1999, 0.1628], ["Ga", 0.8585, 0.4931, 0.4358], ["O", 0.251, 0.3101, 0.834], ["O", 0.456, 0.1773, 0.9369], ["O", 0.9393, 0.7702, 0.624], ["Ga", 0.3109, 0.5904, 0.4877], ["Ga", 0.3892, 0.8448, 0.4199], ["O", 0.9442, 0.4975, 0.0656], ["Ga", 0.6467, 0.424, 0.2582], ["O", 0.1356, 0.5394, 0.8906], ["O", 0.6174, 0.1633, 0.7162], ["Ga", 0.8529, 0.1515, 0.5259], ["O", 0.3485, 0.0147, 0.1303], ["O", 0.8991, 0.0425, 0.227], ["O", 0.3878, 0.4595, 0.5388], ["O", 0.7302, 0.5341, 0.1732], ["La", 0.0295, 0.6697, 0.0061], ["La", 0.5775, 0.5884, 0.4842], ["O", 0.6888, 0.7173, 0.59], ["O", 0.3116, 0.3068, 0.3302], ["O", 0.6617, 0.9598, 0.4779], ["La", 0.5775, 0.9154, 0.6619], ["La", 0.8054, 0.8329, 0.4739], ["La", 0.0615, 0.3565, 0.9478], ["O", 0.7269, 0.927, 0.7859], ["O", 0.1285, 0.3697, 0.164], ["O", 0.8974, 0.4388, 0.8265], ["La", 0.0995, 0.0107, 0.4333], ["Ga", 0.3802, 0.3182, 0.9253], ["O", 0.8941, 0.0064, 0.5873], ["O", 0.0942, 0.359, 0.6368], ["O", 1.0, 0.2256, 0.8016], ["O", 0.6178, 0.4257, 0.631], ["O", 0.2168, 0.6596, 0.5935], ["Ga", 0.7777, 0.6662, 0.2396], ["O", 0.8987, 0.4909, 0.5879], ["Ga", 0.5834, 0.0866, 0.423], ["Ga", 0.4293, 0.3489, 0.4271], ["O", 0.4902, 0.2227, 0.5093], ["Ga", 0.0794, 0.9983, 0.9615], ["O", 0.7139, 0.4483, 0.4038], ["Ga", 0.3787, 0.1079, 0.5571], ["O", 0.1341, 0.9425, 0.6315], ["O", 0.0837, 0.1389, 0.0409], ["O", 0.435, 0.0084, 0.448], ["La", 0.2254, 0.4901, 0.7237], ["O", 0.6014, 0.7311, 0.0715], ["O", 0.9745, 0.4391, 0.3465], ["La", 0.2867, 0.8242, 0.704], ["O", 0.3981, 0.6552, 0.1462], ["O", 0.9056, 0.2737, 0.145], ["O", 0.6532, 0.3274, 0.1381], ["O", 0.4222, 0.8061, 0.5739], ["La", 0.7513, 0.4427, 0.9879], ["O", 0.7055, 0.1879, 0.4717], ["O", 0.6524, 0.5686, 0.8469], ["Ga", 0.6563, 0.2726, 0.603], ["O", 0.8729, 0.7058, 0.902], ["O", 0.2338, 0.8544, 0.3774], ["Ga", 0.9784, 0.409, 0.193], ["O", 0.2984, 0.7947, 0.9633], ["O", 0.9873, 0.8596, 0.3474], ["O", 0.404, 0.6718, 0.3926], ["La", 0.2918, 0.5003, 0.2134], ["O", 0.8224, 0.2586, 0.6453], ["O", 0.1248, 0.1449, 0.2808], ["La", 0.4052, 0.9837, 0.9249], ["O", 0.2329, 0.1593, 0.5338]]}, "run_times": ["r²SCAN and HSE06 on the channel's crystal in our DFT code (8 atoms): 8 s on 16 vCPUs (Intel Xeon).", "melt, quench and vibrations of the glass with PET-MAD, 6 runs (105 atoms): 1,977 to 2,139 s each on 4 vCPUs (AMD EPYC).", "r²SCAN relaxation of the glass in our DFT code, 6 runs (105 atoms): 121 to 1,697 s each on 16 vCPUs (AMD EPYC).", "levels of the glass in our DFT code, once with HSE06 and twice with dielectric-dependent PBE0, 6 runs (105 atoms): 342 to 593 s each on 16 vCPUs (AMD EPYC, Intel Xeon).", "melt and quench of the insulator on the channel with PET-MAD, 10 runs (275 atoms): 693 to 1,661 s each on 16 vCPUs (AMD EPYC, Intel Xeon).", "r²SCAN relaxation of the stack in our DFT code, 10 runs (371 atoms): 341 to 852 s each on 16 vCPUs (AMD EPYC, Intel Xeon)."]}